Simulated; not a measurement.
{"formula": "BaCuInF7", "space_group": "C2/c", "property": "band gap", "method": {"name": "HSE06, without phonons or spin–orbit coupling", "program": "dft", "known_error": "In our tests on 44 magnetic insulators of 3d metals, HSE06 missed the measured gap, mostly an edge of absorption, by 0.7 eV on average, and was usually too wide."}, "notes": ["Whether the gap is direct is judged in the zone of the magnetic cell, which is twice as large as the crystal's primitive cell and folds its bands.", "Excitations within a partly filled d shell can absorb light far below this gap.", "HSE06 with spin–orbit coupling isn't set up here for magnets.", "Spin–orbit coupling, which is left out, may change this gap.", "The remaining notes are on the crystal's structure and ground state.", "r²SCAN can choose the wrong magnetic order, or give one to a crystal that really has none."], "caution": "The crystal's structure or ground state is in some doubt; see the notes after the results.", "structure": {"cell": {"a": 9.583, "b": 9.581, "c": 7.747, "beta": 126.76}, "sites": [["Ba", "4e", 0, 0.3882, 0.25], ["Cu", "4c", 0.25, 0.25, 0], ["In", "4a", 0, 0, 0], ["F", "4e", 0, 0.9019, 0.25], ["F", "8f", 0.116, 0.3848, 0.0101], ["F", "8f", 0.1428, 0.1532, 0.4962], ["F", "8f", 0.2255, 0.1233, 0.1797]], "relaxed_in": "r²SCAN", "starting_structure": "a calculated one from the Materials Project"}, "values": {"band_gap_eV": 5.42, "gap_type": "direct", "least_direct_gap_eV": 5.42, "band_gap_with_spin_orbit_eV": null, "sizes_of_the_largest_moments_within_atomic_spheres_μB": {"Cu": 0.81}}, "ground_state": {"method": "r²SCAN", "program": "dft", "energy_above_hull_meV_per_atom": 9, "band_gap_eV": 2.21, "magnetic_order": "antiferromagnetic", "kind_of_order_is_decided_in_this_method": false}, "notes_on_the_results": {"notes": ["The remaining notes are on the crystal's structure and ground state.", "The magnetic order is undecided, since the lowest states are too close to rank with confidence.", "The gap depends on the order: in r²SCAN and on the same k-points, another state, with a net moment of 1.0 μB per formula unit, has a gap that is 0.13 eV narrower."]}, "run_times": {"this_property": ["HSE06 single point with band energies (40 atoms, 20 k-points, bands at 6 k-points, spin-polarised): 88 s on 32 vCPUs (AMD EPYC)."]}}